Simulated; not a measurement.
{"formula": "SrCaSn2P2", "space_group": "P4mm", "property": "band gap", "method": {"name": "HSE06, without phonons or spin–orbit coupling, but for the values that name the coupling", "program": "dft", "known_error": "In our tests HSE06 closed several narrow gaps, of up to 0.3 eV, and an optical one of 0.75 eV. A zero can also be false where the real crystal has a lower symmetry."}, "values": {"band_gap_eV": 0.0, "band_gap_with_spin_orbit_eV": 0.0}, "structure": {"cell": {"a": 4.266, "c": 8.847}, "sites": [["Sr", "1a", 0, 0, 0], ["Ca", "1b", 0.5, 0.5, 0.3262], ["Sn", "1a", 0, 0, 0.616], ["Sn", "1b", 0.5, 0.5, 0.7175], ["P", "1a", 0, 0, 0.3393], ["P", "1b", 0.5, 0.5, 0.9965]], "relaxed_in": "r²SCAN+rVV10", "starting_structure": "a calculated one from the Open Quantum Materials Database"}, "ground_state": {"method": "r²SCAN+rVV10", "program": "dft", "energy_above_hull_meV_per_atom": 13, "band_gap_eV": 0.0, "band_gap_with_spin_orbit_eV": 0.0, "magnetic_order": "none"}, "notes_on_the_results": {"notes": ["When HSE06 is made self-consistent with spin–orbit coupling, there is still no gap."]}, "run_times": {"this_property": ["HSE06 single point with band energies (6 atoms, 147 k-points, bands at 6 k-points): 64 s on 16 vCPUs (AMD EPYC).", "r²SCAN+SOC single point with band energies (6 atoms, 192 k-points, with a search for the band edges over many further k-points): 28 s on 16 vCPUs (AMD EPYC).", "HSE06+SOC single point with band energies (6 atoms, 147 k-points, bands at 3 k-points): 5.4 min on 16 vCPUs (AMD EPYC).", "r²SCAN single point, 2 runs (6 atoms): 6 s (64 k-points) and 17 s (512 k-points) on 4 vCPUs (AMD EPYC).", "r²SCAN single point with band energies (6 atoms, 294 k-points, bands at 144 k-points): 22 s on 4 vCPUs (AMD EPYC).", "Together these used 1.9 vCPU-hours."]}}